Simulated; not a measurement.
{"formula": "NdBi2O4I", "space_group": "P4/mmm", "property": "electric field gradients and quadrupole couplings", "method": {"name": "r²SCAN", "program": "our DFT code", "known_error": "In our tests on 74 crystals, 83 quadrupole couplings of various elements lay typically 10% from the measured ones, and within 25% four times in five, though small ones can be far off."}, "notes": ["The gradients are for atoms at rest. Vzz is the tensor's principal value of largest size. A coupling is the size of eQVzz/h, for the isotope's tabulated quadrupole moment Q (Stone, IAEA, INDC(NDS)-0833, 2021, and for Bi arXiv:2503.19488). The gradients are calculated with harder PAW data than usual, which can change the gradients at elements other than Bi by about a tenth.", "Spin–orbit coupling is left out, which can move the gradients at and beside Bi and I. In our tests it moved some heavy elements' by next to nothing, and Bi's in Bi₂Se₃ by over half.", "Any hyperfine field from the 4f moments of Nd is left out.", "The remaining notes are on the crystal's structure and ground state.", "Nd is calculated as trivalent, with its 4f electrons held in the core, so their moment and levels are left out. Its PAW file is pslibrary's, regenerated with an added f projector that was set by agreement with VASP.", "The gap in r²SCAN is typically 20 to 30% too narrow, by our tests.", "With spin–orbit coupling a gap in r²SCAN is usually too narrow, so it needn't be nearer the real one than the gap without.", "The ground state's values with spin–orbit coupling are our DFT code's without it, plus the changes that VASP finds in r²SCAN, since our DFT code can't add it with our PAW files that hold 4f electrons in the core."], "caution": "Some of these results are doubtful; see the notes after them.", "values": {"sites": {"Nd": {"Vzz_1e21_V_per_m2": null}, "Bi": {"Vzz_1e21_V_per_m2": -17.7, "asymmetry": 0.0, "Vzz_axis": "along c", "isotope": "209Bi", "quadrupole_coupling_size_MHz": 180, "highest_NQR_line_MHz": 30.0}, "O": {"Vzz_1e21_V_per_m2": 7.5, "asymmetry": 0.81, "isotope": "17O", "quadrupole_coupling_size_MHz": 4.64, "highest_NQR_line_MHz": 1.27}, "I": {"Vzz_1e21_V_per_m2": 9.58, "asymmetry": 0.0, "isotope": "127I", "quadrupole_coupling_size_MHz": 159, "highest_NQR_line_MHz": 47.8}}}, "structure": {"cell": {"a": 3.978, "c": 9.744}, "sites": [["Nd", "1a", 0, 0, 0], ["Bi", "2h", 0.5, 0.5, 0.2587], ["O", "4i", 0, 0.5, 0.1499], ["I", "1b", 0, 0, 0.5]], "relaxed_in": "r²SCAN", "starting_structure": "a measured one from the Crystallography Open Database"}, "ground_state": {"method": "r²SCAN", "program": "our DFT code", "energy_above_hull_meV_per_atom": 0, "magnetic_order_without_4f_moments": "none"}, "notes_on_the_results": {"notes": ["In 10²¹ V/m², Vzz comes out as −7.21 (asymmetry 0.00) at Nd. That isn't given as a value, since the 4f electrons are frozen as a round shell, which leaves out their own gradient.", "By Löwdin's projections, Bi's p orbital along the axis of Vzz holds 0.67 electrons, and the two across it 0.55 each on average. These counts move charge from anions to cations, so they compare only between sites with like neighbours, and to about 0.03 electron. In our tests an imbalance of under 0.2 electron followed the gradient poorly.", "Where the asymmetry is near 1, Vzz's sign and axis say little.", "The remaining notes are on the crystal's structure and ground state.", "The ground state's band edges weren't searched for again with spin–orbit coupling, so its gap with that may be too wide."]}, "run_times": {"this_property": ["Our DFT code, r²SCAN single point with electric field gradients (8 atoms, 256 k-points, 800 eV cutoff): 13 s on 4 vCPUs (AMD EPYC).", "Our DFT code, r²SCAN single point (8 atoms, 256 k-points): 11 s on 4 vCPUs (AMD EPYC).", "Together these used 96 vCPU-seconds."]}}